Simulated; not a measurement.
{"reaction": "ZnH(hmds) → Zn + SiMe3(NHSiMe3)", "what": "Reductive elimination of H–hmds from (bis(trimethylsilyl)amido)hydridozinc, in the gas", "ligands": {"hmds": "bis(trimethylsilyl)amido"}, "about": "Each species is calculated as one uncharged molecule in vacuum, in its lowest form found, whatever its form in a real solid, liquid or vapour. Molecules are chosen to fill series, and some have never been made.", "series": ["Reductive elimination of H–hmds from MH(hmds), in the gas", "Reductive elimination of H–X from ZnHX, in the gas"], "method": {"program": "The DFT code, in Gaussian basis sets, with all electrons and scalar relativity (X2C).", "structures": "Shapes, conformers and spins were searched with the learned potential OrbMol-v2. The lowest few of each spin were then relaxed in PBE0-D3(BJ), which also gave the harmonic vibrations. That used x2c-TZVPPall on C and H, and the energies' basis on other atoms.", "energies": "Single points on those structures, each with a search for lower electronic states, in x2c-TZVPPall (quadruple zeta from K on) with added diffuse functions, and with no counterpoise correction. Open shells are unrestricted, and so is a singlet where that lowers it. Each species has the spin that is lowest in ωB97M-V, which is the main method. ωB97M(2) is a double hybrid.", "CCSD(T)": "On restricted Hartree–Fock orbitals, in x2c-TZVPPall, plus MP2's change on going to x2c-QZVPPall with added diffuse functions. Hf to Hg instead have cc-pwCVTZ-PP and cc-pwCVQZ-PP, with core potentials. The valence is correlated, with any shells just under it, and the rest is frozen. It isn't extrapolated to a complete basis.", "thermal_terms": "An ideal gas at 1 bar, of rigid rotors with PBE0-D3(BJ)'s unscaled harmonic vibrations. The entropy of modes under about 100 cm⁻¹ is damped by Grimme's formula. Only one conformer counts, so entropies and free energies of floppy molecules are rough. All the methods share these terms, and the spin–orbit shift.", "charges_and_bond_orders": "Intrinsic charges and spin populations come from the DFT code's own form of intrinsic atomic orbitals, and bond orders are Wiberg–Mayer indices in similar orbitals.", "spin_orbit_coupling": "Only degenerate radicals' first-order lowering is counted, from their PBE0 orbitals, or for a free atom from the DFT code's built-in PBE atom."}, "check_against_measurements": "This reaction counts as unchecked, as the check had too few cases like it. On 16 measured enthalpies of reductive elimination (of H2, CH4, SiH4 or a halogen, mostly from groups 13 and 14), ωB97M-V is off by a mean of 11 kJ/mol (3.7%), and passes the marks that were set beforehand.", "check_of_the_search": "Of 139 random reactions that were searched again, with 2.5 times the effort and other random starts, 0 of 263 species and 2 of 32 saddles came out over 4 kJ/mol lower. The largest fall in a barrier was 41 kJ/mol (13%). The reaction enthalpies moved by a mean of 0.1 kJ/mol (0.04%). That leaves out 1 whose repeat hadn't ended.", "doubts": ["Some of these results are doubtful; see the notes after them."], "products_less_reactants": {"enthalpy_at_298_K_kJ_per_mol": {"ωB97M-V": 28.1, "PBE0-D3(BJ)": 28.8, "r²SCAN-D4": 50.1, "ωB97M(2)": 38.0, "CCSD(T)": 50.8}, "agreement": "The 5 values agree on its sign. They span 23 kJ/mol, or 81% of ωB97M-V's.", "its_parts_kJ_per_mol": {"ωB97M-V electronic energy": 18.2, "spin–orbit shift": 0.0, "PBE0-D3(BJ) zero-point energy": 8.0, "heating to 298 K": 1.9}, "PBE0-D3(BJ)_entropy_at_298_K_J_per_mol_K": 125, "ωB97M-V_Gibbs_energy_at_1_bar_kJ_per_mol": {"298 K": -9, "500 K": -35, "700 K": -61}, "D3(BJ)_dispersion's_part_of_PBE0's_value_kJ_per_mol": 13.1}, "barrier": {"path": "One step, in the reactant's spin, in which a hydrogen moves from the centre to the ligand, which leaves. No other mechanism was searched, and one may be faster.", "search": "It's the lowest found in 32 tries with the learned potential OrbMol-v2, refined in PBE0-D3(BJ). Only the potential's own saddle, which lies close by, was followed downhill to both sides.", "check_against_measurements": "This reaction counts as unchecked, as the check had too few cases like it. A check on 9 measured activation energies (of β-hydride elimination from alkyls of B, Al and Ga, and of the decay of SiH4, Si2H6 and GeH4) missed its marks, as only 5 gave a saddle in PBE0. With ωB97M-V added for such saddles, 9 of the same cases give one, and ωB97M-V is off by a mean of 10 kJ/mol (6.3%), and most on Si2H6, whose saddle lies under its products. Its changes between like molecules are 83% off, and too few are clear for a verdict.", "from_the_separate_reactants_to_the_saddle_without_tunnelling": {"enthalpy_at_298_K_kJ_per_mol": {"ωB97M-V": 296.5, "PBE0-D3(BJ)": 276.0, "r²SCAN-D4": 268.1, "ωB97M(2)": 296.7, "CCSD(T)": 277.0}, "agreement": "The 5 values agree on its sign. They span 29 kJ/mol, or 10% of ωB97M-V's.", "its_parts_kJ_per_mol": {"ωB97M-V electronic energy": 304.6, "spin–orbit shift": 0.0, "PBE0-D3(BJ) zero-point energy": -7.8, "heating to 298 K": -0.2}, "PBE0-D3(BJ)_entropy_at_298_K_J_per_mol_K": 6, "ωB97M-V_Gibbs_energy_at_1_bar_kJ_per_mol": {"298 K": 295, "500 K": 294, "700 K": 293}, "D3(BJ)_dispersion's_part_of_PBE0's_value_kJ_per_mol": -1.1}, "saddle_in_PBE0-D3(BJ)": {"imaginary_wavenumber_cm⁻¹": 1092, "breaking": [{"bond": "Zn–H", "length_Å": 1.626, "order": 0.51}, {"bond": "Zn–N", "length_Å": 2.031, "order": 0.33}], "forming": [{"bond": "N–H", "length_Å": 1.766, "order": 0.37}], "moving_hydrogen's_intrinsic_charge_e": -0.14, "centre's_intrinsic_charge_e": 0.72, "atoms_Å": "Zn 0.000 0.000 0.000; H 1.121 -0.170 -1.166; C 3.187 0.808 2.653; Si 3.074 0.111 0.916; C 2.646 -1.711 1.040; C 4.744 0.274 0.081; N 1.809 0.923 0.039; Si 1.881 2.502 -0.693; C 2.966 2.495 -2.219; C 2.528 3.775 0.521; C 0.147 2.998 -1.213; H 2.231 0.706 3.172; H 3.943 0.272 3.232; H 3.454 1.866 2.648; H 2.576 -2.176 0.054; H 3.422 -2.234 1.604; H 1.699 -1.884 1.559; H 4.710 -0.097 -0.945; H 5.497 -0.304 0.624; H 5.081 1.312 0.054; H 2.598 1.766 -2.945; H 2.966 3.477 -2.698; H 3.999 2.237 -1.980; H 3.567 3.578 0.792; H 2.483 4.774 0.080; H 1.936 3.784 1.439; H -0.281 2.292 -1.930; H -0.532 3.070 -0.359; H 0.167 3.978 -1.696"}}, "rates": {"method": "Transition-state theory for this one path, with no tunnelling or recrossing. It's capped where the step or its reverse would outrun the collisions of hard spheres 5 Å across. It's the forward rate alone, in the high-pressure limit, so a small molecule at a reactor's pressure can be far slower, and a surface far faster. The rates aren't checked against measurements, and an error of 10 kJ/mol changes one 8-fold at 300 °C. The methods share their entropies, whose error can be tenfold too, and isn't in the spread.", "200 °C": {"log10_of_the_rate_per_s": {"ωB97M-V": -19.5, "PBE0-D3(BJ)": -17.2, "r²SCAN-D4": -16.3, "ωB97M(2)": -19.5, "CCSD(T)": -17.3}, "spread_across_methods_in_powers_of_ten": 3.2, "in_ωB97M-V": {"set_by": "the saddle", "ΔH_kJ_per_mol": 296, "log10_of_the_prefactor_of_exp(−ΔH/RT)_per_s": 13.2}}, "300 °C": {"log10_of_the_rate_per_s": {"ωB97M-V": -13.7, "PBE0-D3(BJ)": -11.8, "r²SCAN-D4": -11.1, "ωB97M(2)": -13.7, "CCSD(T)": -11.9}, "spread_across_methods_in_powers_of_ten": 2.6, "in_ωB97M-V": {"set_by": "the saddle", "ΔH_kJ_per_mol": 295, "log10_of_the_prefactor_of_exp(−ΔH/RT)_per_s": 13.3}}, "400 °C": {"log10_of_the_rate_per_s": {"ωB97M-V": -9.6, "PBE0-D3(BJ)": -8.0, "r²SCAN-D4": -7.4, "ωB97M(2)": -9.6, "CCSD(T)": -8.1}, "spread_across_methods_in_powers_of_ten": 2.2, "in_ωB97M-V": {"set_by": "the saddle", "ΔH_kJ_per_mol": 295, "log10_of_the_prefactor_of_exp(−ΔH/RT)_per_s": 13.3}}}, "species": [{"species": "ZnH(hmds)", "name": "(bis(trimethylsilyl)amido)hydridozinc", "formula": "C6H19NSi2Zn", "spin": "singlet", "starts_relaxed": {"by the learned potential": 32, "by DFT, until clearly higher": 1}, "in_PBE0-D3(BJ)": {"bonds_to_the_centre": [{"ligand": "H", "count": 1, "distances_Å": {"Zn–H": 1.504}, "bond_order": 0.65, "relaxed_force_constant_N_per_m": 237, "ligand's_intrinsic_charge_e": -0.45}, {"ligand": "hmds", "count": 1, "distances_Å": {"Zn–N": 1.823}, "bond_order": 0.38, "relaxed_force_constant_N_per_m": 311, "ligand's_intrinsic_charge_e": -0.72}], "angles_degrees": {"H–Zn–N": [180]}, "centre's_charge_e": {"intrinsic": 1.18, "Bader": 0.89}, "dipole_moment_D": 0.1, "highest_filled_level_eV": -6.78, "orbital_gap_eV": 6.44, "zero_point_energy_kJ_per_mol": 616.8, "entropy_at_298_K_J_per_mol_K": 556, "strongest_harmonic_infrared_bands_[cm⁻¹,km/mol]": [[836, 161], [852, 160], [912, 378], [1003, 582], [1271, 172]], "atoms_Å": "Zn 0.000 0.000 0.000; H -1.249 -0.809 -0.220; C 2.818 0.876 2.946; Si 2.770 0.232 1.186; C 2.430 -1.615 1.253; C 4.454 0.504 0.407; N 1.514 0.981 0.266; Si 1.545 2.562 -0.431; C 2.563 2.607 -2.005; C 2.241 3.829 0.763; C -0.217 3.049 -0.866; H 1.860 0.711 3.445; H 3.593 0.372 3.530; H 3.023 1.948 2.971; H 2.426 -2.061 0.255; H 3.199 -2.126 1.838; H 1.470 -1.842 1.730; H 4.483 0.119 -0.614; H 5.230 -0.005 0.984; H 4.715 1.565 0.372; H 2.172 1.899 -2.740; H 2.548 3.602 -2.456; H 3.604 2.342 -1.812; H 3.279 3.608 1.024; H 2.220 4.827 0.317; H 1.662 3.859 1.688; H -0.669 2.362 -1.589; H -0.857 3.079 0.020; H -0.240 4.043 -1.320"}}, {"species": "Zn", "name": "zinc atom", "formula": "Zn", "spin": "singlet", "spins_tried": ["singlet", "triplet"], "in_PBE0-D3(BJ)": {"dipole_moment_D": 0.0, "highest_filled_level_eV": -6.69, "orbital_gap_eV": 6.14, "zero_point_energy_kJ_per_mol": 0.0, "entropy_at_298_K_J_per_mol_K": 161, "atoms_Å": "Zn 0.000 0.000 0.000"}}, {"species": "SiMe3(NHSiMe3)", "name": "hexamethyldisilazane", "formula": "C6H19NSi2", "smiles": "C[Si](C)(C)N[Si](C)(C)C", "spin": "singlet"}], "notes_on_the_results": {"doubts": ["In ωB97M-V, the saddle is a mixture of spins (⟨S²⟩ is 0.21, against 0.00 for a pure singlet), and its energy isn't corrected for that."]}, "run_times": ["search over shapes, conformers and spins, with the learned potential OrbMol-v2, 2 runs (28 to 29 atoms): 92 to 112 s each on 4 vCPUs (AMD EPYC).", "PBE0-D3(BJ) relaxations and vibrations, in the DFT code (29 atoms): 149 s on 32 vCPUs (AMD EPYC).", "single points in four functionals, with PBE0's charges and bond orders, in the DFT code, 3 runs (28 to 29 atoms): 120 to 404 s each on 16 vCPUs (AMD EPYC).", "PBE0-D3(BJ) relaxations and vibrations, in the DFT code (1 atoms): 7 s on 4 vCPUs (AMD EPYC).", "single points in four functionals, with PBE0's charges and bond orders, in the DFT code (1 atoms): 11 s on 4 vCPUs (AMD EPYC).", "PBE0-D3(BJ) relaxations and vibrations, in the DFT code (28 atoms): 81 s on 16 vCPUs (AMD EPYC).", "CCSD(T) in a triple-zeta basis, and MP2 in a quadruple-zeta one, in the DFT code, 2 runs (29 atoms): 49 to 62 s each on one H200.", "CCSD(T) in a triple-zeta basis, and MP2 in a quadruple-zeta one, in the DFT code (1 atoms): 3 s on 4 vCPUs (AMD EPYC).", "CCSD(T) in a triple-zeta basis, and MP2 in a quadruple-zeta one, in the DFT code (28 atoms): 26 s on one H100.", "search for the saddle point, with the learned potential OrbMol-v2 (29 atoms): 660 s on 4 vCPUs (Intel Xeon).", "PBE0-D3(BJ) saddle search and vibrations, in the DFT code (29 atoms): 455 s on 16 vCPUs (AMD EPYC)."]}